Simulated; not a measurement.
{"formula": "LiNbO2", "space_group": "P6_3/mmc", "property": "doping limits", "method": {"name": "r²SCAN supercells of the charged native defects, at one k-point, relaxed in VASP, given their energies by single points in our DFT code, corrected for their size, and set against HSE06's band edges", "program": "VASP 6.6.1 for the supercells' structures, with our DFT code for their energies, our DFT code for the band edges and the permittivity, and pydefect 0.10.1 for the correction", "known_error": "Where two crystals' limits differed by 0.75 eV or more, the one with the lower value had reached the higher measured carrier density in 26 of 26 p-type pairs, mostly against three oxides, and 36 of 47 n-type ones, and in wide gaps the limits can be too hopeful by 0.7 eV or more. Those tests had VASP's energies for the supercells, and not our DFT code's. The cells weren't relaxed again in our DFT code, which would usually change the energies only slightly."}, "notes": ["The limits are from vacancies of Li, Nb and O; interstitial Li, Nb and O; the antisites Li on Nb, Li on O, Nb on Li, Nb on O, O on Li and O on Nb. Net charges are in brackets, with any spin. The elements' usual charges are no guide here, so each is taken with its electrons paired at growing charges of both signs, up to one that is too great for it, and beyond 4 only as far as its ions' full charges lead. One that involves only Li keeps its usual charge, though. Unpaired electrons are tried where one of those states has a level for them. A listed state needn't be the defect's stable one anywhere in the gap, and at a high charge may include carriers that the host traps beside it. A defect that rebuilds its bonds in a way that wasn't calculated may cost less, which would make a limit too hopeful. The supercell has 96 atoms, and its images lie 10.1 Å apart. There, at one mean-value k-point, away from Γ, VASP relaxed 142 defect structures with PBEsol, and then, with r²SCAN, each defect's best at each charge that it held. A relaxation stops, often at its first step in the second functional, once it is predicted to gain under 4 meV more in the first or 8 meV in the second, and that gain is counted. One that runs out of steps may have up to 50 meV left. The size correction (after Kumagai and Oba) uses a static permittivity of 8.8 to 17.8 by axis.", "A limit is the Fermi level at which the first of these native defects costs nothing, and says nothing of whether a dopant dissolves or is shallow.", "Aligned by the mean electrostatic potential, HSE06's valence-band top lies 0.32 eV below r²SCAN's, and its conduction-band bottom 0.29 eV above r²SCAN's, whose gap is 1.79 eV with the supercell's settings. HSE06 can make a gap this wide too narrow, and both limits too hopeful. In our tests the limits were up to 0.7 eV too hopeful in main-group oxides and nitrides, and the gaps fell shortest in salts, while those of titanates and a tantalate were about right. The chemical potentials are bounded by the crystal's competing phases, calculated in our DFT code with r²SCAN at 0 K, and by O₂ at 1000 K and 1 bar, with free energies from CODATA and the NIST-JANAF tables. Any lower form of its own formula is ignored.", "The remaining notes are on the crystal's structure and ground state.", "The gap in r²SCAN is typically 20 to 30% too narrow, by our tests."], "structure": {"cell": {"a": 2.903, "c": 10.436}, "sites": [["Li", "2a", 0, 0, 0], ["Nb", "2c", "1/3", "2/3", 0.25], ["O", "4f", "1/3", "2/3", 0.6232]], "relaxed_in": "r²SCAN", "starting_structure": "a measured one from the Crystallography Open Database"}, "values": {"host_band_gap_eV": 2.4, "p_type_limit_above_valence_band_eV": -0.74, "n_type_limit_below_conduction_band_eV": 0.33, "growth_for_these_limits": "the best for each doping"}, "ground_state": {"method": "r²SCAN", "program": "our DFT code", "energy_above_hull_meV_per_atom": 0, "magnetic_order": "none"}, "notes_on_the_results": {"notes": ["The formation energies and limits are from single points in our DFT code with r²SCAN, at the same k-point, on the structures that VASP relaxed in that functional. The elements' energies are our DFT code's too, as the chemical potentials are. The structures, the spins and the orbitals that decide which states count are VASP's. So are r²SCAN's own gap and band edges above.", "p-type limit: −0.74 eV, counted from the valence-band top into the gap, and so inside the band. Only with the Fermi level there would Nb on Li (4+) cost nothing. This is in the growth that favours p-type doping most, with chemical potentials, counted from the elements at 0 K, of −1.74 eV for Li, −1.58 eV for Nb and −3.55 eV for O, in equilibrium with solid Li₃NbO₄ from the Materials Project and solid LiNbO₃ from the Materials Project.", "In that growth, with the Fermi level at the valence-band top, the formation energies, in the order in which the donors would pin it, are 2.94 eV for Nb on Li (4+), 2.74 eV for Nb on Li (3+, spin 1/2), 6.03 eV for interstitial Nb (5+), 2.48 eV for Li on Nb (2+), 5.62 eV for interstitial Nb (4+, spin 1/2), 3.06 eV for Nb on Li (2+, spin 1), 5.66 eV for interstitial Nb (3+, spin 1), 1.94 eV for the Nb vacancy (+), 2.04 eV for interstitial Li (+), 2.14 eV for Li on Nb (+, spin 1/2), 6.28 eV for interstitial Nb (2+, spin 3/2), 9.67 eV for Nb on O (3+), 3.86 eV for Nb on Li (+, spin 3/2), 4.29 eV for Li on O (+), 8.67 eV for Nb on O (2+, spin 3/2), 8.56 eV for interstitial Nb (+) and 9.64 eV for Nb on O (+). Where a defect costs more at a greater charge, by these energies it never takes that charge with the Fermi level in the gap. Nb on Li (4+) has 6 O at 2.08 Å, where Li had 6 O at 2.11 Å.", "n-type limit: 0.33 eV, counted from the conduction-band bottom into the gap. With the Fermi level there, the Li vacancy (−) and Li on Nb (3−, spin 1/2) cost nothing. This is in the growth that favours n-type doping most, with chemical potentials, counted from the elements at 0 K, of −0.55 eV for Li, 0.00 eV for Nb and −4.94 eV for O, in equilibrium with elemental Nb.", "In that growth, with the Fermi level at the conduction-band bottom, the formation energies, in the order in which the acceptors would pin it, are −0.33 eV for the Li vacancy (−), −0.98 eV for Li on Nb (3−, spin 1/2), −1.11 eV for Li on Nb (4−), −0.34 eV for Li on Nb (2−), 0.06 eV for the Nb vacancy (4−, spin 1/2), 0.20 eV for the Nb vacancy (3−), 0.44 eV for the Nb vacancy (5−), 0.35 eV for the O vacancy (2−), 0.67 eV for the Nb vacancy (2−, spin 1/2), 0.43 eV for the O vacancy (−, spin 1/2), 2.91 eV for O on Nb (5−), 2.71 eV for O on Nb (4−, spin 1/2), 0.74 eV for Li on Nb (−, spin 1/2), 2.91 eV for O on Nb (3−, spin 1), an uncertain amount for Nb on Li (4−), 4.37 eV for Nb on Li (3−, spin 1/2), 5.00 eV for O on Li (3−), 6.66 eV for interstitial O (4−), 5.65 eV for interstitial O (3−, spin 1/2), 1.95 eV for the Nb vacancy (−, spin 1), 3.94 eV for O on Nb (2−, spin 1/2), 6.77 eV for Nb on O (3−), 4.78 eV for Nb on Li (2−, spin 1), 2.76 eV for Li on O (−), 5.61 eV for O on Li (2−, spin 1/2), 5.74 eV for interstitial O (2−, spin 1), 5.90 eV for Nb on O (2−, spin 3/2), 12.88 eV for interstitial Nb (4−, spin 1/2), 12.64 eV for interstitial Nb (3−), 4.84 eV for Nb on Li (−, spin 1/2), 5.31 eV for O on Nb (−), 5.51 eV for interstitial O (−, spin 1/2), 11.85 eV for interstitial Nb (2−, spin 1/2), 6.43 eV for Nb on O (−), 7.28 eV for O on Li (−) and 8.16 eV for interstitial Nb (−). Where an amount is called uncertain, the potentials at the distant atoms, on which its correction for the supercell's size is aligned, disagree among themselves. Where a defect costs more at a greater charge, by these energies it never takes that charge with the Fermi level in the gap. Around the Li vacancy (−), its 6 nearest O (at first 2.11 Å away) move about 0.05 Å outwards.", "The Nb vacancy (3+), the Nb vacancy (2+), the O vacancy (2+), the O vacancy (+), interstitial O (2+), interstitial O (+), Li on Nb (4+), Li on Nb (3+), Li on O (3+), Li on O (2+), Nb on O (5+), Nb on O (4+), O on Li (+) and O on Nb (+) are left out, since each doesn't hold that charge here, and takes electrons from the valence band or from distant atoms. The O vacancy (4−), the O vacancy (3−), Li on O (3−), Li on O (2−), Nb on O (4−), O on Nb (7−) and O on Nb (6−) are left out, since each doesn't hold that charge here, and gives electrons to the conduction band or to distant atoms. Whether a defect holds a charge was tested only in PBEsol or r²SCAN, so a state that is left out might be held with the Fermi level between r²SCAN's band edge and HSE06's. The p-type limit lies beyond r²SCAN's own band edge, so such a state could pin the Fermi level sooner. One of the runs for interstitial O (2−, spin 1) gave no usable energy, so a cheaper form may have been missed. A hole or an electron in a wide orbital that is made of a band's own states is taken to move with that band's edge from r²SCAN to HSE06. The formation energies above include that change, which is 0.58 eV for interstitial O (2−, spin 1), 1.15 eV for interstitial O (4−), 0.29 eV for interstitial O (−, spin 1/2), 0.58 eV for interstitial O (3−, spin 1/2), 0.29 eV for Nb on Li (2−, spin 1), 0.58 eV for Nb on Li (4−), 0.29 eV for Nb on Li (3−, spin 1/2) and 0.58 eV for Nb on O (3−). Far inside a band, a charge state that wasn't calculated can form first. So may one that the defect doesn't hold at the band's edge. Such a limit can therefore be too hopeful, by up to about 1 eV."]}, "run_times": {"this_property": ["Our DFT code, r²SCAN single point, 55 runs: from 3 s (8 atoms, 192 k-points) to 5.8 min (96 atoms, 1 k-point, spin-polarised, charged cell) on 4 vCPUs (Intel Xeon), summing to 2.1 h.", "Our DFT code, HSE06 single point with band energies (8 atoms, 192 k-points, bands at 2 k-points): 14 s on 16 vCPUs (AMD EPYC).", "Our DFT code, r²SCAN single point with band energies (8 atoms, 300 k-points, bands at 4 k-points): 3 s on 4 vCPUs (Intel Xeon).", "Our DFT code, r²SCAN DFPT Γ-point phonons, permittivity and Born charges with their ground state (8 atoms, 243 k-points, 400-point k-mesh for the field's response in a reduced basis): 27 s on 16 vCPUs (AMD EPYC).", "pydefect, finite-size charge corrections, 211 runs: 1 to 4 s each on 4 vCPUs, summing to 8.0 min.", "Its runs, timed or not, include those on the perfect crystal, and any on an element, but not those behind its hull of competing phases."]}}